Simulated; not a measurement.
{"formula": "BaLa5Cr5TiO18", "space_group": "P3", "property": "orbital make-up of the electronic states", "method": {"name": "r²SCAN+U (U = 1 eV on Cr and 1.4 eV on Ti), with Löwdin's projections of the states", "program": "our DFT code", "known_error": "In our tests on eleven compounds of Cr to Ni, VASP's U, which acts on other orbitals than our DFT code's, gave the d states 1 to 9 points more of the valence edge, in one made the lowest empty state another band's, and moved the d states' centre up by up to 0.4 eV and the anion's p down by up to 0.6 in the five where those were compared, while another choice of orbitals often changes a share by 10 to 60% of itself."}, "notes": ["Our DFT code projects the states on free atoms' orbitals, made orthogonal by Löwdin's method, and our own script averages over energy, so counts and shares are approximate.", "A shell's centre is the mean energy of the middle 80% of its filled states, over all its element's atoms, and its marks are the means around their 10% and 90% points. Its count includes its share of the bonds, so a formally empty shell has one too.", "What a shell has below the lowest energy that is counted, as in the 2s bands of N, O and F, is left out, so its count can be short.", "Energies are from the valence-band top, and states are counted down to −12 eV, or −17 for Ba 5p. A shell may have gaps between its marks, so its centre is a mean and needn't be a level. Weight in a distant band can pull a mark far out, and the centre too.", "The U lowers the filled states of the shell that it acts on and raises the empty ones, so these figures depend on its size.", "The shares of the highest filled and the lowest empty state are means over any states that are degenerate with them. Those within 0.3 eV can differ, since a flatter band nearby can outweigh that state.", "The rest of the states lies in shells that aren't named, such as most elements' outer s, or in no orbital, as between the atoms. Most metals' empty p shells aren't projected on, so their neighbours' counts and shares take in part of that weight.", "The empty d shell of Ba is projected on for the shares, and not for the counts.", "The d shells of Ba and La are wide enough to take in part of the neighbours' states, so their weight in the filled states can be too high.", "The f shell of La is empty in the free atom, so its count is mixed in from other states, and its weight in the filled states depends much on the projection.", "r²SCAN puts the empty f levels of La too low, so their share of the lowest empty states can be too high.", "These states are calculated without spin–orbit coupling, which would split Ba 5p.", "The remaining notes are on the crystal's structure and ground state.", "In our tests on oxides, the gap in r²SCAN with a U missed measured ones by 0.5 eV on average, and was about as often too wide as too narrow.", "r²SCAN+U can choose the wrong magnetic order, or give one to a crystal that really has none."], "structure": {"cell": {"a": 5.551, "c": 26.812}, "sites": [["Ba", "1a", 0, 0, 0], ["Ba", "1b", "1/3", "2/3", 0.1711], ["La", "1a", 0, 0, 0.2569], ["La", "1a", 0, 0, 0.5044], ["La", "1a", 0, 0, 0.7518], ["La", "1b", "1/3", "2/3", 0.4221], ["La", "1b", "1/3", "2/3", 0.6694], ["La", "1b", "1/3", "2/3", 0.915], ["La", "1c", "2/3", "1/3", 0.0838], ["La", "1c", "2/3", "1/3", 0.3394], ["La", "1c", "2/3", "1/3", 0.587], ["La", "1c", "2/3", "1/3", 0.8352], ["Cr", "1a", 0, 0, 0.129], ["Cr", "1a", 0, 0, 0.3804], ["Cr", "1a", 0, 0, 0.6278], ["Cr", "1a", 0, 0, 0.8756], ["Cr", "1b", "1/3", "2/3", 0.2979], ["Cr", "1b", "1/3", "2/3", 0.5454], ["Cr", "1b", "1/3", "2/3", 0.7926], ["Cr", "1c", "2/3", "1/3", 0.4629], ["Cr", "1c", "2/3", "1/3", 0.7104], ["Cr", "1c", "2/3", "1/3", 0.9588], ["Ti", "1b", "1/3", "2/3", 0.0434], ["Ti", "1c", "2/3", "1/3", 0.2123], ["O", "3d", 0.0005, 0.4376, 0.5039], ["O", "3d", 0.0008, 0.563, 0.7512], ["O", "3d", 0.1036, 0.7707, 0.5864], ["O", "3d", 0.1065, 0.3321, 0.3387], ["O", "3d", 0.1076, 0.3343, 0.8342], ["O", "3d", 0.1203, 0.7852, 0.0867], ["O", "3d", 0.3334, 0.2291, 0.4215], ["O", "3d", 0.3336, 0.1041, 0.6689], ["O", "3d", 0.3349, 0.1456, 0.1727], ["O", "3d", 0.3428, 0.2304, 0.915], ["O", "3d", 0.4498, 0.4394, 0.258], ["O", "3d", 0.4777, 0.0002, 0.0031]], "relaxed_in": "r²SCAN+U (U = 1 eV on Cr and 1.4 eV on Ti)", "starting_structure": "a calculated one from the Materials Project"}, "values": {"filled_shells": {"Ba 5p": {"electrons_per_atom": 5.8, "centre_eV": -10.89, "lower_mark_eV": -11.2, "upper_mark_eV": -8.1}, "La 5d": {"electrons_per_atom": 1.1, "centre_eV": -3.56, "lower_mark_eV": -5.2, "upper_mark_eV": -1.3}, "La 4f": {"electrons_per_atom": 0.2, "centre_eV": -2.63, "lower_mark_eV": -4.6, "upper_mark_eV": -0.9}, "Cr 3d": {"electrons_per_atom": 4.1, "centre_eV": -2.35, "lower_mark_eV": -4.8, "upper_mark_eV": -0.2}, "Ti 3d": {"electrons_per_atom": 1.9, "centre_eV": -4.14, "lower_mark_eV": -5.3, "upper_mark_eV": -2.2}, "O 2p": {"electrons_per_atom": 4.9, "centre_eV": -3.16, "lower_mark_eV": -5.0, "upper_mark_eV": -1.3}}, "shares_within_0.3_eV_of_the_valence_band_top_percent": {"Cr 3d": 58, "O 2p": 36, "La 5d": 3, "La 4f": 1, "the rest": 2}, "shares_within_0.3_eV_of_the_conduction_band_bottom_percent": {"Ti 3d": 64, "Cr 3d": 15, "O 2p": 10, "La 4f": 4, "La 5d": 3, "Ba 5d": 1, "the rest": 2}, "shares_of_the_highest_filled_state_percent": {"Cr 3d": 57, "O 2p": 37, "La 5d": 2, "La 4f": 1, "the rest": 2}, "shares_of_the_lowest_empty_state_percent": {"Ti 3d": 58, "Cr 3d": 23, "O 2p": 9, "La 5d": 4, "La 4f": 2, "Ba 5d": 2, "the rest": 2}}, "ground_state": {"method": "r²SCAN+U", "program": "our DFT code", "energy_above_hull_meV_per_atom": 10, "magnetic_order": "ferrimagnetic"}, "notes_on_the_results": {"notes": ["The highest energy at which Ba 5p holds most of the states is −10.50 eV, and the next band begins 4.45 eV above that.", "The remaining notes are on the crystal's structure and ground state.", "The crystal's relaxation began in space group P1 with 60 atoms in the primitive cell, and ended within 0.03 Å of the higher symmetry of space group P3.", "Its opposed Cr moments are equal, as in an antiferromagnet, and it counts as ferrimagnetic only because no symmetry relates their sites."]}, "run_times": {"this_property": ["Our DFT code, r²SCAN+U single point with density of states, 2 runs (60 atoms, 75 k-points, 432-point k-mesh for the density of states, spin-polarised): 28 to 36 min each on 32 vCPUs (AMD EPYC).", "Of these, the runs added for the analysis of the shells (methods run: r²SCAN+U) used 15 vCPU-hours.", "Of these, the runs added for the analysis of the band edges (methods run: r²SCAN+U) used 19 vCPU-hours.", "A calculation may also rest on runs that weren't added for it."]}}